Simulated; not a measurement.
{"material": "amorphous Al₀.₆Mg₀.₄O₁.₃ on monolayer WS₂", "family": "amorphous insulators on monolayer channels", "design": {"channel": "WS2", "host": "Al", "guest": "Mg", "share": 0.4, "nitrogen": 0}, "what": "one periodic stack of amorphous Al₀.₆Mg₀.₄O₁.₃ and monolayer WS₂, with two interfaces", "formula": "Al36Mg24W12H8O82S24", "method": "A stack is periodic, with one perfect trigonal prismatic sheet of 12 formula units between the two faces of a film of the insulator. The film was melted and quenched alone by the learned potential PET-MAD, with every mass set to 25 u, and four hydrogens on each face, which extra anions balance (two H₂O in an oxide). Restraints kept it within 21 Å, the anions apart, and each hydrogen on an anion near its face. That potential, with D3's dispersion, laid the sheet on the film and set the stack's height. Then r²SCAN+rVV10 relaxed its atoms for up to about eight steps at Γ, and r²SCAN at one other k-point lined up the sheet and the film's middle by the potentials at their atoms. The insulator's edges are medians over 6 cells of the glass alone, which PET-MAD quenched and r²SCAN relaxed. They are from PBE0 with 1/ε∞ of exact exchange, in one snapshot of PET-MAD's zero-point and 300 K vibrations. The sheet is cut from the 2H crystal, as r²SCAN+rVV10 relaxes that. Its edges are the free sheet's in HSE06, each moved as spin–orbit coupling moves r²SCAN's. The code is our DFT code, but for the crystal, the spin–orbit shifts and the glass's ε∞, which are VASP's.", "check_against_measurements": {"summary": "This method failed its check, against 20 barriers for holes by photoemission on MoS₂ and WS₂ of one or more layers. A change of insulator was 1.31 eV off (root mean square), where 0.5 was allowed and predicting no change gives 1.28. The values were 1.0 eV off, and the worst, one each of TiO₂ and ZnO, 2.5 eV. Three changes of channel on silica were 0.95 eV off, against 0.57. Six conduction edges by internal photoemission were from 0.4 eV too low to 1.4 eV too high. These figures are from before hydrogen was tethered to the anions in the melt. The channel's gap, which the barrier for electrons subtracts, is unchecked, as are the density, the permittivity and the bonds.", "properties": {}}, "caveats": ["The barriers rest on the dipoles of the film's faces, which the potential and the assumed amount of hydrogen set, and the standard errors leave that out. The potential feels no long-range field, and nothing keeps a film unpolarised. So a stack's barriers are for the film's middle, between faces whose own can differ by 2 eV. An insulator that is grown on a sheet may meet it quite differently, and its screening of the sheet's gap isn't included.", "A stack has a gap if r²SCAN gives it over 0.3 eV at its one k-point. The others are averaged in, and the mean is unsound if they are the majority.", "By our own rule, a cell is partly crystallised if its cations' strongest Bragg peak is over half a perfect crystal's. Glassy ones have 0.15 to 0.4 of it, and some lie between.", "The hybrid's gaps of these glasses can miss those of real films by about 2 eV either way. Silica's is 9.9 eV against a measured 8.9 (Afanas'ev and Stesmans, 2000).", "The quick quench leaves defects in some films, such as molecules of water, or silicon with under four anions."], "against_photoemission": "This very pair wasn't compared. In the check's Al₂O₃ on monolayer WS₂, the barrier for holes is 0.32 eV above one group's measured value. This design may miss by another amount.", "this_stack": {"electron_barrier_ev": 2.36, "hole_barrier_ev": 2.405, "r2scan_gap_at_one_k_point_ev": 1.871}, "mean_of_all_stacks": {"electron_barrier_ev": 2.429, "hole_barrier_ev": 2.337, "percent_with_a_gap": 100.0}, "partly_crystallised": false, "strongest_bragg_peak_of_the_cations": 0.205, "closest_pair_across_without_hydrogen": {"atoms": "S–O", "angstrom": 2.88}, "hydrogens_on_no_anion": 0, "oxygens_with_two_or_more_hydrogens": 0, "quench_ps": 14.7, "structure_from_learned_potential": {"lattice_angstrom": [[10.97, 0.0, 0.0], [-5.485, 9.5, 0.0], [0.0, 0.0, 25.613]], "sites_fractional": [["W", 0.1682, 0.6753, 0.0623], ["S", 0.8342, 0.3412, 0.0011], ["S", 0.8353, 0.3451, 0.122], ["W", 0.3349, 0.0086, 0.0633], ["S", 0.0021, 0.6766, 0.0014], ["S", 0.0016, 0.6747, 0.1236], ["W", 0.169, 0.1749, 0.0634], ["S", 0.8348, 0.8422, 0.0026], ["S", 0.8345, 0.8412, 0.1247], ["W", 0.3357, 0.5087, 0.0629], ["S", 0.0012, 0.1736, 0.0022], ["S", 0.0024, 0.1765, 0.1239], ["W", 0.5013, 0.841, 0.0632], ["S", 0.1685, 0.5083, 0.0015], ["S", 0.1671, 0.5077, 0.1228], ["W", 0.5017, 0.3418, 0.0625], ["S", 0.1688, 0.0085, 0.0023], ["S", 0.1686, 0.0083, 0.1245], ["W", 0.6674, 0.6747, 0.0633], ["S", 0.3348, 0.3413, 0.0018], ["S", 0.3363, 0.3432, 0.1242], ["W", 0.8357, 0.0082, 0.064], ["S", 0.5021, 0.6758, 0.0019], ["S", 0.501, 0.6752, 0.1242], ["W", 0.6683, 0.176, 0.063], ["S", 0.3364, 0.843, 0.0019], ["S", 0.3345, 0.841, 0.1237], ["W", 0.8348, 0.5097, 0.062], ["S", 0.5016, 0.1744, 0.0019], ["S", 0.5022, 0.1759, 0.1242], ["W", 0.0017, 0.8419, 0.0633], ["S", 0.6671, 0.5088, 0.0014], ["S", 0.6679, 0.5079, 0.1238], ["W", 0.0013, 0.3415, 0.0621], ["S", 0.6698, 0.0083, 0.0037], ["S", 0.6678, 0.0091, 0.1242], ["Al", 0.2675, 0.8494, 0.3699], ["Al", 0.037, 0.8925, 0.6518], ["Mg", 0.7379, 0.6462, 0.382], ["O", 0.6864, 0.2114, 0.5158], ["O", 0.1216, 0.6814, 0.388], ["O", 0.8726, 0.6846, 0.3176], ["O", 0.2387, 0.9414, 0.4206], ["O", 0.3743, 0.7842, 0.7403], ["O", 0.2099, 0.3408, 0.5003], ["O", 0.1979, 0.8565, 0.3075], ["Al", 0.227, 0.2387, 0.2815], ["Mg", 0.0537, 0.2863, 0.7895], ["O", 0.3354, 0.2039, 0.2414], ["O", 0.3633, 0.3572, 0.7103], ["O", 0.5431, 0.0969, 0.4323], ["O", 0.373, 0.0981, 0.518], ["Mg", 0.5164, 0.3719, 0.2214], ["O", 0.1309, 0.1445, 0.7756], ["O", 0.4439, 0.1347, 0.3328], ["O", 0.656, 0.1434, 0.7114], ["Mg", 0.8415, 0.2291, 0.5572], ["O", 0.1815, 0.9305, 0.6107], ["O", 0.1165, 0.324, 0.6471], ["Al", 0.8554, 0.0075, 0.3789], ["Al", 0.5413, 0.2126, 0.5453], ["O", 0.4826, 0.9221, 0.6433], ["O", 0.8926, 0.5423, 0.7702], ["O", 0.8512, 0.6525, 0.4507], ["O", 0.1185, 0.082, 0.6792], ["O", 0.1029, 0.2892, 0.2657], ["Mg", 0.5528, 0.4849, 0.7398], ["O", 0.7044, 0.9991, 0.4084], ["Al", 0.062, 0.5028, 0.5125], ["O", 0.5769, 0.5547, 0.2538], ["O", 0.4232, 0.5102, 0.8752], ["O", 0.7415, 0.6124, 0.707], ["Al", 0.4846, 0.8975, 0.7915], ["Mg", 0.1694, 0.5364, 0.4033], ["Mg", 0.7065, 0.5163, 0.2922], ["Al", 0.299, 0.4171, 0.6607], ["Mg", 0.6547, 0.7511, 0.28], ["O", 0.9304, 0.3081, 0.7378], ["Al", 0.7432, 0.437, 0.8125], ["O", 0.7546, 0.6028, 0.8219], ["O", 0.518, 0.8818, 0.4994], ["O", 0.9056, 0.8794, 0.3983], ["O", 0.8382, 0.8416, 0.7759], ["O", 0.4193, 0.7644, 0.8416], ["Mg", 0.0682, 0.755, 0.4483], ["O", 0.2309, 0.5294, 0.3321], ["O", 0.5558, 0.8353, 0.2473], ["Al", 0.8514, 0.8125, 0.4618], ["Al", 0.162, 0.3148, 0.5686], ["O", 0.3428, 0.3882, 0.5967], ["Mg", 0.5875, 0.0719, 0.3581], ["O", 0.5286, 0.0725, 0.8052], ["O", 0.8353, 0.2142, 0.2205], ["O", 0.0156, 0.8424, 0.7208], ["Mg", 0.9819, 0.8885, 0.324], ["O", 0.5344, 0.6338, 0.7784], ["Al", 0.3098, 0.0493, 0.2838], ["Mg", 0.1672, 0.9976, 0.5391], ["O", 0.6741, 0.7628, 0.4584], ["Al", 0.3294, 0.5174, 0.4832], ["Al", 0.591, 0.7737, 0.5139], ["Mg", 0.7701, 0.4787, 0.4935], ["O", 0.3393, 0.5907, 0.6766], ["Mg", 0.3635, 0.0178, 0.6454], ["O", 0.677, 0.3607, 0.2486], ["O", 0.8467, 0.4407, 0.6568], ["O", 0.4746, 0.5913, 0.528], ["O", 0.3741, 0.573, 0.4199], ["O", 0.5818, 0.3879, 0.5307], ["O", 0.0154, 0.1591, 0.3969], ["Mg", 0.8894, 0.1341, 0.2776], ["O", 0.9646, 0.9178, 0.5111], ["Al", 0.6417, 0.0948, 0.644], ["Mg", 0.072, 0.4917, 0.6305], ["O", 0.9416, 0.554, 0.5355], ["O", 0.2286, 0.6215, 0.2398], ["Al", 0.7927, 0.1243, 0.7487], ["Al", 0.2569, 0.1759, 0.7246], ["O", 0.6141, 0.0064, 0.8901], ["Al", 0.2426, 0.6012, 0.7337], ["O", 0.3364, 0.3309, 0.3358], ["Al", 0.9892, 0.9897, 0.7442], ["Al", 0.9246, 0.4548, 0.7191], ["Mg", 0.5413, 0.7874, 0.4018], ["O", 0.6302, 0.444, 0.3633], ["O", 0.15, 0.8157, 0.5172], ["O", 0.0969, 0.5746, 0.7016], ["O", 0.6497, 0.9382, 0.7696], ["O", 0.8452, 0.1613, 0.8168], ["O", 0.8382, 0.0911, 0.5057], ["Mg", 0.3167, 0.7908, 0.5321], ["Mg", 0.409, 0.5319, 0.3472], ["O", 0.2322, 0.4983, 0.7882], ["Al", 0.8836, 0.9861, 0.5538], ["Al", 0.3958, 0.5897, 0.8231], ["O", 0.7352, 0.3231, 0.8585], ["Al", 0.1269, 0.4615, 0.278], ["O", 0.3864, 0.9764, 0.2399], ["O", 0.8088, 0.1273, 0.6223], ["O", 0.4287, 0.8587, 0.3548], ["O", 0.7563, 0.1794, 0.3154], ["Al", 0.788, 0.5604, 0.6468], ["Al", 0.6573, 0.057, 0.4714], ["O", 0.7072, 0.8441, 0.564], ["Al", 0.869, 0.6962, 0.758], ["O", 0.2392, 0.6128, 0.4942], ["O", 0.0513, 0.1348, 0.5754], ["Al", 0.7936, 0.3092, 0.2686], ["O", 0.185, 0.6674, 0.5916], ["O", 0.9643, 0.4599, 0.2841], ["O", 0.6195, 0.7839, 0.6861], ["Mg", 0.3768, 0.8078, 0.2749], ["Al", 0.4604, 0.7789, 0.6792], ["O", 0.0384, 0.38, 0.5621], ["O", 0.1558, 0.0697, 0.3128], ["Al", 0.4693, 0.2924, 0.3628], ["O", 0.3713, 0.2286, 0.4216], ["Mg", 0.0285, 0.6468, 0.3171], ["Al", 0.6975, 0.1528, 0.8486], ["Mg", 0.0104, 0.2371, 0.4632], ["O", 0.6469, 0.5626, 0.6126], ["O", 0.3722, 0.1063, 0.7168], ["O", 0.9058, 0.9326, 0.6272], ["Al", 0.3858, 0.0903, 0.4485], ["O", 0.6, 0.696, 0.351], ["O", 0.8936, 0.0638, 0.714], ["O", 0.9389, 0.7123, 0.6217], ["Al", 0.0609, 0.716, 0.5739], ["O", 0.6002, 0.347, 0.7678], ["Al", 0.6703, 0.7965, 0.7523], ["O", 0.5466, 0.1672, 0.6111], ["O", 0.8477, 0.9602, 0.3103], ["Al", 0.9768, 0.1221, 0.649], ["Mg", 0.7206, 0.7659, 0.6292], ["Al", 0.5142, 0.4778, 0.5662], ["Al", 0.5349, 0.1726, 0.7492], ["O", 0.0064, 0.411, 0.4531], ["Mg", 0.1919, 0.1659, 0.3851], ["H", 0.4673, 0.042, 0.2202], ["H", 0.8944, 0.2622, 0.1914], ["H", 0.5536, 0.8297, 0.2099], ["H", 0.2041, 0.626, 0.2041], ["H", 0.6939, 0.627, 0.8407], ["H", 0.4709, 0.8137, 0.8732], ["H", 0.3821, 0.4899, 0.9094], ["H", 0.6747, 0.9917, 0.9131]]}, "structure_after_r2scan": {"lattice_angstrom": [[10.97, 0.0, 0.0], [-5.485, 9.5, 0.0], [0.0, 0.0, 25.613]], "sites_fractional": [["W", 0.1739, 0.6758, 0.0588], ["S", 0.8398, 0.3416, 0.9974], ["S", 0.8407, 0.3457, 0.1193], ["W", 0.3406, 0.0089, 0.0599], ["S", 0.0079, 0.6773, 0.9976], ["S", 0.0071, 0.6748, 0.1205], ["W", 0.1744, 0.1755, 0.06], ["S", 0.8405, 0.843, 0.9989], ["S", 0.8405, 0.8411, 0.1216], ["W", 0.3412, 0.5095, 0.0592], ["S", 0.0066, 0.1738, 0.9986], ["S", 0.0085, 0.1768, 0.1211], ["W", 0.5075, 0.8425, 0.0601], ["S", 0.1741, 0.5088, 0.9976], ["S", 0.1731, 0.5081, 0.1197], ["W", 0.5078, 0.3424, 0.0591], ["S", 0.1743, 0.0092, 0.9986], ["S", 0.1741, 0.0088, 0.1214], ["W", 0.6735, 0.6756, 0.0598], ["S", 0.3402, 0.3417, 0.9983], ["S", 0.3418, 0.3438, 0.1208], ["W", 0.8409, 0.0088, 0.0609], ["S", 0.508, 0.677, 0.9982], ["S", 0.5067, 0.675, 0.121], ["W", 0.6742, 0.176, 0.0597], ["S", 0.3419, 0.8434, 0.9982], ["S", 0.3395, 0.8411, 0.1208], ["W", 0.8406, 0.5099, 0.0583], ["S", 0.5074, 0.1749, 0.9982], ["S", 0.5076, 0.176, 0.121], ["W", 0.0077, 0.8426, 0.0598], ["S", 0.6731, 0.5097, 0.9976], ["S", 0.6746, 0.5089, 0.1205], ["W", 0.0066, 0.342, 0.0588], ["S", 0.6757, 0.009, 0.0001], ["S", 0.6734, 0.0094, 0.1218], ["Al", 0.2684, 0.8535, 0.3707], ["Al", 0.035, 0.8933, 0.6531], ["Mg", 0.7378, 0.6458, 0.3822], ["O", 0.6836, 0.2097, 0.5176], ["O", 0.1228, 0.6858, 0.3892], ["O", 0.8756, 0.6877, 0.3179], ["O", 0.2386, 0.9474, 0.4205], ["O", 0.3739, 0.7844, 0.7424], ["O", 0.2073, 0.341, 0.5013], ["O", 0.2011, 0.8575, 0.3073], ["Al", 0.2268, 0.2394, 0.2813], ["Mg", 0.0512, 0.285, 0.7896], ["O", 0.3352, 0.2057, 0.2404], ["O", 0.3605, 0.3564, 0.7115], ["O", 0.5433, 0.0992, 0.4329], ["O", 0.3728, 0.1016, 0.5185], ["Mg", 0.5173, 0.3735, 0.2235], ["O", 0.1287, 0.1437, 0.7774], ["O", 0.4446, 0.137, 0.3319], ["O", 0.6522, 0.1421, 0.7135], ["Mg", 0.8398, 0.2281, 0.5585], ["O", 0.1794, 0.9314, 0.6119], ["O", 0.1136, 0.3243, 0.6489], ["Al", 0.8548, 0.0084, 0.3795], ["Al", 0.5402, 0.2139, 0.547], ["O", 0.4814, 0.9228, 0.6448], ["O", 0.8905, 0.5422, 0.7724], ["O", 0.8505, 0.6542, 0.4515], ["O", 0.1165, 0.0821, 0.6809], ["O", 0.1027, 0.2906, 0.2656], ["Mg", 0.5506, 0.484, 0.7402], ["O", 0.7044, 0.0011, 0.4089], ["Al", 0.0595, 0.5023, 0.5133], ["O", 0.5897, 0.5636, 0.2498], ["O", 0.4189, 0.5044, 0.8754], ["O", 0.74, 0.6135, 0.7089], ["Al", 0.4837, 0.8966, 0.7941], ["Mg", 0.1677, 0.5388, 0.4046], ["Mg", 0.713, 0.521, 0.2907], ["Al", 0.2959, 0.4171, 0.6621], ["Mg", 0.655, 0.7536, 0.2812], ["O", 0.9268, 0.3079, 0.7391], ["Al", 0.7407, 0.4373, 0.8146], ["O", 0.754, 0.6036, 0.8248], ["O", 0.5171, 0.8827, 0.5005], ["O", 0.9044, 0.8799, 0.3986], ["O", 0.8369, 0.8417, 0.7778], ["O", 0.4153, 0.759, 0.8431], ["Mg", 0.0683, 0.7598, 0.4492], ["O", 0.2277, 0.53, 0.333], ["O", 0.5443, 0.8223, 0.2465], ["Al", 0.8498, 0.8138, 0.4624], ["Al", 0.1597, 0.3151, 0.5695], ["O", 0.3402, 0.3888, 0.598], ["Mg", 0.5893, 0.0748, 0.359], ["O", 0.5251, 0.0715, 0.8073], ["O", 0.84, 0.2176, 0.2193], ["O", 0.0135, 0.8419, 0.7222], ["Mg", 0.9808, 0.8903, 0.324], ["O", 0.5343, 0.6334, 0.7801], ["Al", 0.3109, 0.0506, 0.2831], ["Mg", 0.1676, 0.9985, 0.5403], ["O", 0.6729, 0.7647, 0.459], ["Al", 0.3273, 0.5177, 0.4847], ["Al", 0.5901, 0.7745, 0.5147], ["Mg", 0.7703, 0.4824, 0.4957], ["O", 0.338, 0.5912, 0.6782], ["Mg", 0.3603, 0.0162, 0.6472], ["O", 0.6794, 0.3622, 0.2469], ["O", 0.8437, 0.442, 0.6589], ["O", 0.4735, 0.5921, 0.5291], ["O", 0.3716, 0.5744, 0.4214], ["O", 0.5813, 0.3897, 0.5324], ["O", 0.0159, 0.16, 0.3966], ["Mg", 0.8894, 0.1348, 0.278], ["O", 0.9645, 0.9194, 0.5115], ["Al", 0.6393, 0.0963, 0.6457], ["Mg", 0.0689, 0.4927, 0.6318], ["O", 0.9413, 0.5552, 0.5371], ["O", 0.2274, 0.6202, 0.2394], ["Al", 0.7903, 0.1241, 0.7501], ["Al", 0.2546, 0.1754, 0.7263], ["O", 0.6192, 0.0019, 0.8898], ["Al", 0.2405, 0.6023, 0.7349], ["O", 0.3383, 0.3333, 0.3347], ["Al", 0.9874, 0.9894, 0.7454], ["Al", 0.9224, 0.4554, 0.7208], ["Mg", 0.541, 0.7884, 0.4025], ["O", 0.633, 0.4452, 0.3611], ["O", 0.15, 0.8168, 0.5183], ["O", 0.0944, 0.5749, 0.7032], ["O", 0.6485, 0.9375, 0.7719], ["O", 0.8428, 0.1619, 0.8183], ["O", 0.8369, 0.0917, 0.5063], ["Mg", 0.3158, 0.7907, 0.5342], ["Mg", 0.4045, 0.5321, 0.3496], ["O", 0.2297, 0.497, 0.7888], ["Al", 0.8829, 0.9868, 0.5546], ["Al", 0.3927, 0.5857, 0.8234], ["O", 0.7306, 0.3221, 0.8611], ["Al", 0.1261, 0.4622, 0.2786], ["O", 0.3865, 0.9774, 0.2388], ["O", 0.8066, 0.129, 0.6243], ["O", 0.4288, 0.8609, 0.3557], ["O", 0.7556, 0.1795, 0.3144], ["Al", 0.7859, 0.562, 0.6484], ["Al", 0.6561, 0.0583, 0.4724], ["O", 0.7071, 0.8443, 0.5645], ["Al", 0.8677, 0.6965, 0.7598], ["O", 0.2374, 0.6129, 0.4962], ["O", 0.0477, 0.1359, 0.577], ["Al", 0.7947, 0.3103, 0.268], ["O", 0.1843, 0.67, 0.5942], ["O", 0.964, 0.4617, 0.284], ["O", 0.618, 0.7848, 0.6877], ["Mg", 0.3727, 0.8084, 0.2761], ["Al", 0.4589, 0.7797, 0.6808], ["O", 0.0367, 0.3809, 0.5633], ["O", 0.1566, 0.0703, 0.3122], ["Al", 0.4713, 0.2949, 0.362], ["O", 0.3749, 0.2336, 0.4211], ["Mg", 0.0302, 0.6492, 0.3183], ["Al", 0.6949, 0.1529, 0.8497], ["Mg", 0.0076, 0.2375, 0.463], ["O", 0.6433, 0.563, 0.6147], ["O", 0.3691, 0.1052, 0.7188], ["O", 0.9041, 0.9337, 0.6288], ["Al", 0.3873, 0.095, 0.449], ["O", 0.5972, 0.6936, 0.3516], ["O", 0.8916, 0.064, 0.7157], ["O", 0.9363, 0.7134, 0.6226], ["Al", 0.0602, 0.7177, 0.5754], ["O", 0.5975, 0.3465, 0.7699], ["Al", 0.6695, 0.7965, 0.7536], ["O", 0.543, 0.1679, 0.613], ["O", 0.8445, 0.9596, 0.3106], ["Al", 0.9747, 0.1229, 0.6503], ["Mg", 0.7189, 0.7678, 0.6303], ["Al", 0.512, 0.4786, 0.5677], ["Al", 0.5314, 0.1716, 0.7513], ["O", 0.0048, 0.4122, 0.4536], ["Mg", 0.1925, 0.1647, 0.3854], ["H", 0.4736, 0.0428, 0.2221], ["H", 0.9117, 0.2694, 0.1939], ["H", 0.5177, 0.7735, 0.2134], ["H", 0.193, 0.629, 0.2059], ["H", 0.6893, 0.6266, 0.8412], ["H", 0.4621, 0.8031, 0.8758], ["H", 0.354, 0.4421, 0.9009], ["H", 0.6891, 0.9776, 0.8994]]}, "definitions": "The barrier for holes is the channel's valence edge less the insulator's, and that for electrons is the insulator's conduction edge less the channel's. By our own rule, the glass's valence edge passes over one filled level for every 20 anions, which in oxides usually puts it 0.2 to 0.7 eV under the highest, and with nitrogen can put it further. Its conduction edge passes over up to as many empty levels that are spread over fewer than ten atoms.", "run_times": ["r²SCAN and HSE06 on the channel in our DFT code, 2 runs (3 to 12 atoms): 22 to 28 s each on 16 vCPUs (AMD EPYC, Intel Xeon).", "melt, quench and vibrations of the glass with PET-MAD, 6 runs (131 atoms): 1,795 to 3,274 s each on 4 vCPUs (AMD EPYC, Intel Xeon).", "r²SCAN relaxation of the glass in our DFT code, 6 runs (131 atoms): 74 to 202 s each on 16 vCPUs (AMD EPYC, Intel Xeon).", "levels of the glass in our DFT code, once with HSE06 and twice with dielectric-dependent PBE0, 6 runs (131 atoms): 227 to 406 s each on 16 vCPUs (AMD EPYC).", "melt and quench of the film with PET-MAD, 16 runs (150 atoms): 1,201 to 4,047 s each on 4 vCPUs (AMD EPYC, Intel Xeon).", "relaxation of the sheet on the film with PET-MAD and D3, 16 runs (186 atoms): 597 to 1,230 s each on 4 vCPUs (AMD EPYC).", "r²SCAN+rVV10 relaxation of the stack in our DFT code, 16 runs (186 atoms): 49 to 216 s each on 16 vCPUs (AMD EPYC, Intel Xeon)."]}